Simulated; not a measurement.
{"formula": "Rb2RhS2", "space_group": "Immm", "property": "effective masses", "method": {"name": "r²SCAN+rVV10 without spin–orbit coupling or phonons, as the bare bands' conductivity masses, averaged over each edge's carriers at 300 K", "program": "The DFT code and BoltzTraP2 26.3.1", "known_error": "We have no test on magnets, whose masses depend strongly on the functional."}, "notes": ["A carrier's mass is the harmonic mean over directions.", "The distance to the next band is the least at one k-point, among the states within 0.1 eV of the edge.", "The masses are averaged over magnetic domains.", "The moments are held in their order, which a real crystal may have lost at 300 K. Another order, even of nearly the same energy, can halve or double a heavy mass.", "The magnetic cell is 4 times as large as the crystal's primitive cell. That folds the bands, so the next band can be the same one, brought from another wavevector.", "The remaining notes are on the crystal's structure and ground state.", "r²SCAN+rVV10 can choose the wrong magnetic order, or give one to a crystal that really has none."], "caution": "Some of these results are doubtful; see the notes after them.", "structure": {"cell": {"a": 3.626, "b": 7.291, "c": 9.74}, "sites": [["Rb", "4i", 0, 0, 0.3131], ["Rh", "2b", 0, 0.5, 0.5], ["S", "4g", 0, 0.2057, 0]], "relaxed_in": "r²SCAN+rVV10", "starting_structure": "a calculated one from the Alexandria database"}, "values": {"electron_mass_mₑ": 1.6, "electron_masses_by_direction_mₑ": {"along a": 0.68, "along b": 3.7, "along c": 7.0}, "electron_density_of_states_mass_mₑ": 2.7, "effective_density_of_conduction_states_at_300_K_per_cm3": 1.1e+20, "distance_to_the_next_conduction_band_of_its_spin_eV": 0.11, "hole_mass_mₑ": 2.3, "hole_masses_by_direction_mₑ": {"along a": 0.83, "along c": 24, "along b": 27}, "hole_density_of_states_mass_mₑ": 7.5, "effective_density_of_valence_states_at_300_K_per_cm3": 5.2e+20, "distance_to_the_next_valence_band_of_its_spin_eV": 0.03}, "ground_state": {"method": "r²SCAN+rVV10", "program": "dft", "energy_above_hull_meV_per_atom": 19, "magnetic_order": "antiferromagnetic"}, "notes_on_the_results": {"notes": ["The gap of these bands, 0.29 eV, is well under HSE06's, 1.36, but HSE06 can overstate the gaps of such compounds, so either may be the nearer.", "The real crystal may be a metal, without these band edges.", "The remaining notes are on the crystal's structure and ground state.", "In its magnetic order, a distortion strains the crystal by up to 0.4% and shifts atoms by up to 0.01 Å, which is averaged out in the structure that is given.", "Calculated moments can open a gap as narrow as this crystal's in one that is really a metal, as r²SCAN's do in TaSe₂, though a real gap may also be wider.", "The ground state leaves out spin–orbit coupling, which is strong on Rh, and can change or remove the moments, and with them the order and any gap."]}, "run_times": {"this_property": ["r²SCAN+rVV10 single point with band energies, 6 runs (20 atoms, 192 k-points, spin-polarised): from 61 s (bands at 58 k-points) to 2.8 min (bands at 320 k-points) on 16 vCPUs (Intel Xeon), summing to 13 min.", "BoltzTraP2, band interpolation and Boltzmann transport (20 atoms, 14 bands, 585 irreducible k-points): 8 s on 4 vCPUs (AMD EPYC).", "Together these used 3.4 vCPU-hours."]}}